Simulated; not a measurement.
{"formula": "K2Na3SiP3", "space_group": "Pnma", "property": "refractive index and optical absorption", "method": {"name": "r²SCAN+rVV10 by independent particles, moved to HSE06's gap, without excitons, local fields, phonons or spin–orbit coupling", "program": "dft", "known_error": "In our tests on 54 crystals with direct gaps over 1.2 eV, it missed the refractive index measured below the gap by 3% on average, while Abbe numbers were about a quarter too high, and absorption near the edge was often only half the measured."}, "notes": ["The onsets share the error of HSE06's gap. In our tests on 150 semiconductors to which it gave 1 to 4 eV, HSE06 missed the measured gap by 0.3 eV on average, and was up to about 1 eV too narrow in ionic ones.", "Coordinates of k are in the reciprocal axes of the conventional cell."], "caution": "Some of these results are doubtful; see the notes after them.", "structure": {"cell": {"a": 14.48, "b": 4.707, "c": 13.172}, "sites": [["K", "4c", 0.0104, 0.25, 0.1401], ["K", "4c", 0.3038, 0.25, 0.5582], ["Na", "4c", 0.059, 0.25, 0.4291], ["Na", "4c", 0.0868, 0.25, 0.6795], ["Na", "4c", 0.2568, 0.25, 0.2664], ["Si", "4c", 0.2967, 0.25, 0.9143], ["P", "4c", 0.1477, 0.25, 0.8918], ["P", "4c", 0.3573, 0.25, 0.0664], ["P", "4c", 0.3889, 0.25, 0.7847]], "relaxed_in": "r²SCAN+rVV10", "starting_structure": "a measured one from the Crystallography Open Database"}, "values": {"refractive_index_at_long_wavelengths": 2.39, "electronic_permittivity": 5.71, "refractive_index_at_589_nm": 2.74, "refractive_index_at_589_nm_by_polarisation": {"along a": 3.02, "along b": 2.23, "along c": 2.9}, "birefringence_at_long_wavelengths": 0.448, "birefringence_at_589_nm": 0.793, "abbe_number": null, "onset_of_direct_absorption_at_1_per_μm_eV": 1.85, "onset_above_band_gap_eV": 0.33, "onset_of_direct_absorption_at_10_per_μm_eV": 2.6, "direct_absorption_at_589_nm_per_μm": 1.5, "efficiency_of_an_ideal_solar_cell_0.5_μm_thick_by_direct_absorption_percent": 19.8}, "ground_state": {"method": "r²SCAN+rVV10", "program": "dft", "energy_above_hull_meV_per_atom": 0, "magnetic_order": "none"}, "notes_on_the_results": {"notes": ["Every transition is moved up by 0.45 eV, which makes the least direct gap 1.56 eV, as in HSE06. The band gap in HSE06 is 1.52 eV, and without phonons nothing is absorbed between the two.", "The transition across r²SCAN+rVV10's least direct gap, at the zone-boundary point k = (0, 0.5, 0), is forbidden or nearly so: its Kane energy 2|p|²/m is under 0.01 eV. The first transition at that point whose mean Kane energy is 1 eV or more lies 0.71 eV higher.", "Some polarisation reaches 1 per μm at 1.83 eV, and at 2.68 eV all of them do, a spread of 0.85 eV. By axis, it is first reached at 1.95 eV along a, 2.68 eV along b and 1.83 eV along c. In between, the strongest absorption falls back to 2.0 per μm, at 2.22 eV.", "Up to 9 eV, the mean ε₂, smoothed, has peaks of 7.5 at 3.3 eV and 8.4 at 5.2 eV.", "Light of 589 nm lies above the direct gap, so the index there is the real part of a complex one, which we haven't tested and which can change fast with the wavelength. The mean index rises by 0.3351 from 656 to 486 nm, for an Abbe number of 5.2, which doesn't count, since the crystal absorbs at or near those wavelengths.", "Sunlight (AM1.5G) offers 28.3 mA/cm² above the band gap of 1.52 eV, of which a film 500 nm thick on a mirror, with no reflection at its front, absorbs 17.8. With only the radiative loss of a perfect absorber with that gap, a film's efficiency would be 19.8%.", "The remaining notes are on the crystal's structure and ground state.", "At its size, the gap in r²SCAN+rVV10 is typically 20 to 40% too narrow, by our tests, and can be under half the real one."]}, "run_times": {"this_property": ["HSE06 single point with band energies (36 atoms, 6 k-points, bands at 7 k-points): 49 s on 32 vCPUs (AMD EPYC).", "r²SCAN+rVV10 single point with independent-particle optics, 2 runs (36 atoms, 20 k-points): 26 s (1 k-point for the optics, 53 empty bands) and 9.7 min (163 empty bands) on 16 vCPUs (AMD EPYC).", "Together these used 3.1 vCPU-hours."]}}